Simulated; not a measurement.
{"formula": "Na2LiBi", "space_group": "P6_3/mmc", "property": "band gap", "method": {"name": "HSE06, without phonons or spin–orbit coupling, but for the values that name the coupling", "program": "dft", "known_error": "In our tests on 56 compounds of Tl, Pb or Bi, HSE06 without spin–orbit coupling missed the measured gap by 0.5 eV on average, and was usually too wide."}, "notes": ["The change that spin–orbit coupling makes to the gap is from HSE06 made self-consistent with it.", "In our tests on 16 gaps under 4 eV, HSE06 with the coupling was 0.2 eV narrower than measured on average, and it can be 1 eV narrower in an ionic crystal."], "caution": "Some of these results are doubtful; see the notes after them.", "values": {"band_gap_eV": 0.53, "gap_type": "direct", "valence_top_at": "Γ", "conduction_bottom_at": "Γ", "least_direct_gap_eV": 0.53, "band_gap_with_spin_orbit_eV": 0.0}, "structure": {"cell": {"a": 5.052, "c": 9.711}, "sites": [["Na", "4f", "1/3", "2/3", 0.586], ["Li", "2b", 0, 0, 0.25], ["Bi", "2c", "1/3", "2/3", 0.25]], "relaxed_in": "r²SCAN+rVV10", "starting_structure": "a calculated one, made by putting other elements into a structure from the Materials Project or the Crystallography Open Database and relaxing it with the learned potential PET-OMat"}, "ground_state": {"method": "r²SCAN+rVV10", "program": "dft", "energy_above_hull_meV_per_atom": 1, "band_gap_eV": 0.52, "band_gap_with_spin_orbit_eV": 0.0, "magnetic_order": "none"}, "notes_on_the_results": {"notes": ["With the coupling, any gap is under 0.05 eV."]}, "run_times": {"this_property": ["HSE06 single point with band energies (8 atoms, 81 k-points, bands at 1 k-point): 10 s on 16 vCPUs (Intel Xeon).", "HSE06+SOC single point (8 atoms, 81 k-points): 93 s on 16 vCPUs (Intel Xeon).", "Together these used 27 vCPU-minutes."]}}